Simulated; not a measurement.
{"step": "Al(CH3)2Cl* → Al(CH3)2* + Cl*", "covered_by": "CO*, 6 in the cell, or 6.6 a nm²", "face": "CoAl(110)", "about": "Part of a network of reactions for the thermal atomic layer deposition of CoAl on itself. The slab was cut from the crystal at rev-vdW-DF2's lattice (a = 2.839 Å), and is 6.2 Å thick, with its lowest 50% of atoms held and Al and Co outermost. It's the face that NiAl and RhAl have lowest in rev-vdW-DF2, and its surface energy is 5% above that of CoAl's own lowest, (210), at the middle of the film's range of chemical potentials. In rev-vdW-DF2's tests of this slab with Cl, CO and an adatom, a finer k-mesh than the energies' moved an energy of adsorption by up to 0.02 eV (0.8%), a wider cell (where the site was the same) by 0.006 eV (0.3%), and more held layers by 0.04 eV (1.9%), where the percentages are of those energies' mean size. The clean slab has no moment in rev-vdW-DF2, but r²SCAN+rVV10 has a magnetic state that is 41 meV an atom lower, which isn't used.", "method": "Plane-wave PAW DFT in our DFT code. rev-vdW-DF2 made the structures and vibrations, from starts that learned potentials proposed, and r²SCAN+rVV10, optB88-vdW and RPBE are single points on those structures. optB88-vdW is close kin to rev-vdW-DF2, so their agreement shows little. RPBE has no dispersion, so it binds large fragments too weakly, to the slab and to each other. A star marks what is adsorbed. Energies are electronic, with no zero-point energy unless they say so. PET-MAD ran with D3 dispersion. The slab is Al32Co32, with its lowest 32 atoms held, in a cell of 0.91 nm² by 25 Å, with a dipole correction. Its k-mesh is 2×2 shifted for structures and 3×3 shifted for energies, which are extrapolated from a Gaussian smearing of 0.2 eV. Each energy had a search for lower electronic states. rev-vdW-DF2's also tested for a magnet, and the other methods have spin only where it found one. In a bond or a structure the slab's atoms are marked (s) and the layer's (l), and z is from the slab's highest atom under the layer alone. Atoms count as bonded within 1.22 times the sum of their covalent radii plus 0.1 Å, and hollows of different stacking aren't told apart. Wavenumbers are with the slab held still, so by the reduced mass the stretch of a bond to one of its atoms is too low, by up to about half where that atom is much the lighter. The layer is held still too, so the stretch of a heavy atom's bond to one of its light atoms can be several times too low. The layer's copies are spectators, and whatever the equation names is added to them. Every structure has that same count, which stay whole on the slab but are arranged anew, and its energy is taken against the layer alone, as its own search arranged it, which needn't be the lowest way. What is added can squeeze the spectators into the rest of a small cell, which can cost more than on a wide face at this coverage. Only a metal atom that is added, bare or in a complex, may bond to spectators, and not if one of its ligands is their like. Any other bond to one counts as another species, and so as another step. Whether such a layer would form, or last at a process's temperature, isn't tested here. Each reactant and product is at its lowest found, in a cell of its own with the whole layer. But Al(CH3)2Cl* was sought by landing the free molecule, so a lower form may lie behind a barrier. A path may pass through such a form, and the values still count from the given one.", "the_layer_alone_in_rev-vdW-DF2": {"copies_by_their_bonds": {"C to 1 Co": 6}}, "search": "The learned potential PET-MAD began 18 scans and 40 guesses with the bonds half made, tried tops in 64 further arrangements of the spectators, and refined the lowest. DFT tried 2 of its lowest paths, and a lower one may exist. Moves between sites, of the spectators too, are taken to be faster than the step.", "known_errors": ["Against 15 barriers of small molecules on Ru, Rh, Ir and NiAl, derived from measurements (three are those of functionals that match molecular beams, one of them RPBE), the mean absolute error was 0.41 eV (46% of the mean size) in rev-vdW-DF2, 0.50 (55%) in r²SCAN+rVV10, 0.35 (39%) in optB88-vdW and 0.16 (18%) in RPBE. On average rev-vdW-DF2 put the 7 from the gas 0.56 eV (77%) too low, the 5 splittings on the surface 0.29 eV (31%) too low and the 3 recombinations 0.28 eV (22%) too high. In rev-vdW-DF2, 29 differences between them of over 0.2 eV (0.87 on average) were 58% off, and 86% had the right sign. So rev-vdW-DF2 missed our pass mark (0.2 eV and 25%, with differences under 50% off and 85% right in sign). RPBE met it. Trends between faces are barely tested. No measured case had a halogen, a precursor or a large ligand, or was on Mo or a silicide.", "In all 26 whole reactions that were checked against tabulated enthalpies (of metal halides, carbonyls and RuO₄), all four methods put the way from the gaseous precursor to the film too far uphill, by a mean 1.6 to 1.9 eV a molecule (47% to 57% of the mean size). Their spread doesn't show this error, and how it's shared among the steps is unknown.", "That check is of clean faces. Among spectators only two values were checked, water's binding among O on Ru and CO's barrier to burning among O on Rh (with 0.44 of a layer, against the measured 0.5), and the mean absolute error was 0.18 eV (20% of the mean size) in rev-vdW-DF2, 0.33 (37%) in r²SCAN+rVV10, 0.18 (21%) in optB88-vdW and 0.27 (30%) in RPBE. These are too few for a pass.", "A lower arrangement may exist. A fragment that is no step's reactant has seldom had such a start.", "Of 161 random states and tops on covered faces, a search twice as long from another seed found one lower by over 0.1 eV for 29 (18%), by 1.12 eV at most, and only a higher one for 25. It found one for 1 of the 2 that had none.", "In 14 random cases with no spin in the narrower cells, VASP's r²SCAN+rVV10 gave the saddles' heights over their two ends within 0.008 eV of this program's on average (1.0% of their mean size), and 0.04 eV at worst."], "outcome": "The top is a saddle that was converged on DFT's forces, with a negative curvature along its mode. DFT relaxations from its two sides gave the structures before and after it. Those could stop at 0.05 eV/Å, so either may be a shelf and no true minimum.", "top_above_the_reactants_eV": {"covered": {"rev-vdW-DF2": 0.64, "r²SCAN+rVV10": 0.5, "optB88-vdW": 0.67, "RPBE": 0.8, "range": "0.30 eV, 46% of their mean size (0.17 eV without RPBE)"}, "clean": {"rev-vdW-DF2": 0.0, "r²SCAN+rVV10": 0.0, "optB88-vdW": 0.0, "RPBE": 0.0}}, "top_above_the_free_molecule_eV": {"covered": {"rev-vdW-DF2": -0.39, "r²SCAN+rVV10": -0.62, "optB88-vdW": -0.48, "RPBE": 1.0, "range": "1.62 eV, 260% of their mean size (0.23 eV without RPBE)", "signs": "differ, but only by RPBE's"}, "clean": {"rev-vdW-DF2": -1.55, "r²SCAN+rVV10": -1.72, "optB88-vdW": -1.54, "RPBE": -0.54}}, "rise_of_the_top_from_the_clean_face_eV": {"rev-vdW-DF2": 1.16, "r²SCAN+rVV10": 1.1, "optB88-vdW": 1.06, "RPBE": 1.53, "range": "0.47 eV, 39% of their mean size (0.10 eV without RPBE)", "signs": "agree"}, "rates": {"about": "By transition-state theory, at kT/h over the highest in free energy of the top and the two sides, with no tunnelling, diffusion or count of equivalent paths. Where two fragments meet, a constant is per site, and is to be multiplied by both coverages. The adsorbate's atoms vibrate harmonically on a rigid slab, with imaginary modes and those under 50 cm⁻¹ raised to that, which understates the entropy of what is loosely bound. They leave out the layer's own vibrations and the entropy of its arrangements. The products apart have no energy here, so no rise to them is counted.", "°C": [200, 300, 400], "forward": {"rev-vdW-DF2_zero_point_change_to_the_top_eV": -0.01, "rev-vdW-DF2_prefactor_over_the_top_at_300_°C_per_s": "3.9e+12", "log10_rate_constant_per_s": {"rev-vdW-DF2": [5.8, 7.0, 7.9], "r²SCAN+rVV10": [7.3, 8.2, 8.9], "optB88-vdW": [5.4, 6.7, 7.6], "RPBE": [4.2, 5.6, 6.7], "range": [3.1, 2.6, 2.2], "range_without_RPBE": [1.9, 1.5, 1.3]}}, "from_the_gas": {"about": "Of an ideal gas that is trapped at every collision, and then either leaves or takes this step, on 15 sites a nm². It assumes a free way to where the path begins, which may be a ready hole in the layer, so the real chance may be orders of magnitude lower.", "collisions_per_site_and_s_at_10_Pa": [8400.0, 7600.0, 7000.0], "log10_chance_per_collision_if_the_way_in_is_free": {"rev-vdW-DF2": [-2.1, -2.6, -3.0], "r²SCAN+rVV10": [-0.2, -0.7, -1.3], "optB88-vdW": [-1.2, -1.9, -2.3], "RPBE": [-16.9, -14.8, -13.4], "range": [16.7, 14.1, 12.1], "range_without_RPBE": [1.9, 1.9, 1.7]}}}, "in_rev-vdW-DF2": {"apart": {"Al(CH3)2Cl*": "Cl to 1 Al; Al to a spectator's O", "Al(CH3)2*": "it lies clear of the slab; Al to a spectator's O (×2)"}, "along_the_path": {"before": {"eV_against_the_top_on_the_structures_mesh": -0.53, "parting_Al1–Cl10_Å": 2.32, "bonded": "Cl to 1 Co; Al to a spectator's O"}, "top": {"eV_against_the_top_on_the_structures_mesh": 0.0, "parting_Al1–Cl10_Å": 3.42, "bonded": "Cl to 2 Al and 1 Co; Al to a spectator's O"}, "after": {"eV_against_the_top_on_the_structures_mesh": -0.51, "parting_Al1–Cl10_Å": 4.33, "bonded": "Cl to 2 Al and 1 Co; Al to a spectator's O (×2)"}}, "at_the_top": {"bonds_to_the_slab_Å": {"Cl10–Co(s)": [2.4], "Cl10–Al(s)": [2.57, 2.67]}, "own_bonds_Å": {"Al1–C2": 1.93, "Al1–C6": 1.93}, "bader_charge_e": 0.18, "bader_charges_e": {"Al1": 2.29, "C2": -0.77, "C6": -0.76, "Cl10": -0.73}, "work_function_eV": {"the_layer_alone": 5.87, "with_it": 4.42}, "wavenumbers_cm-1": "63i 56 75 98 126 135 136 141 153 159 191 314 576 598 631 692 725 744 1192 1198 1383 1390 1399 1401 2931 2941 3001 3007 3024 3030", "to_the_nearest_spectators_Å": ["Al1–O(l) 1.84", "Al1–O(l) 2.96", "Cl10–C(l) 3.09"], "structure_Å": "Al1 0.00 0.00 4.15; C2 0.15 1.88 3.75; H3 -0.64 2.44 4.27; H4 1.12 2.28 4.08; H5 0.04 2.08 2.68; C6 -0.01 -1.06 5.77; H7 -0.99 -1.53 5.92; H8 0.22 -0.47 6.66; H9 0.73 -1.88 5.69; Cl10 2.66 -0.11 2.01; Al(s) 4.27 0.58 0.00; Al(s) 2.63 -1.73 0.02; Co(s) 1.77 0.61 -0.09; O(l) -0.16 -1.20 2.76; O(l) -2.59 0.64 2.87; C(l) 3.35 2.89 1.70"}}, "notes": ["Al(CH3)2Cl* is bound differently on the clean face (Al to 2 Al and 2 Co; Cl to 1 Co), so the two faces' values are of unlike states.", "The clean face's top is no saddle.", "The two faces' tops are bound in unlike ways, so their difference includes a change of path.", "In RPBE the reactant lies above the free molecule at this structure, so barriers and rates from that state mean little there."], "doubts": ["The barrier to getting through the layer from the gas has no estimate here, and may be what limits this step.", "Some of these results are doubtful; see the notes after them."], "notes_on_the_results": {"doubts": ["In rev-vdW-DF2 1 of 5 starts of Al(CH3)2Cl* on the clean face didn't stay as they were. The lowest of those became Al(CH3)Cl* + CH3*, 0.42 eV below the given state, which may be short-lived.", "On PET-MAD 31 of 112 starts of Al(CH3)2Cl* on the clean face broke up, so it may split as it lands. Its state is only the lowest that stayed whole."]}, "run_times": ["a search for a fragment's layers with the learned potential PET-MAD (92 atoms): 2,304 s on 16 vCPUs (AMD EPYC).", "anneals by molecular dynamics, and relaxations with a learned potential, and not DFT (76 atoms): 90 s on one shared H100.", "relaxations with a learned potential, and not DFT (76 atoms): 2 s on one shared H100.", "rev-vdW-DF2 relaxation of a slab in our DFT code, 4 runs (76 atoms): 61 to 153 s each on 16 vCPUs (AMD EPYC).", "rev-vdW-DF2 single point on a slab in our DFT code, with a search for lower electronic states, 4 runs (76 to 86 atoms): 32 to 731 s each on 16 vCPUs (AMD EPYC, Intel Xeon).", "a search for a fragment's poses with the learned potential PET-MAD (74 atoms): 1,308 s on 16 vCPUs (AMD EPYC).", "a search for a step's saddles with the learned potential PET-MAD, 2 runs (74 to 86 atoms): 1,660 to 1,664 s each on 16 vCPUs (AMD EPYC, Intel Xeon).", "a search for a fragment's poses among spectators with the learned potential PET-MAD (86 atoms): 617 s on 16 vCPUs (Intel Xeon).", "rev-vdW-DF2 search for a saddle and its ends in our DFT code, with the learned potential PET-MAD choosing the steps, 3 runs (86 atoms): 211 to 599 s each on 16 vCPUs (AMD EPYC, Intel Xeon).", "r²SCAN+rVV10 single point on a slab in our DFT code, with a search for lower electronic states, 2 runs (76 to 86 atoms): 130 to 255 s each on 16 vCPUs (AMD EPYC, Intel Xeon).", "optB88-vdW single point on a slab in our DFT code, with a search for lower electronic states, 2 runs (76 to 86 atoms): 34 to 195 s each on 16 vCPUs (AMD EPYC, Intel Xeon).", "RPBE single point on a slab in our DFT code, with a search for lower electronic states, 2 runs (76 to 86 atoms): 26 to 44 s each on 16 vCPUs (AMD EPYC, Intel Xeon).", "rev-vdW-DF2 force constants of an adsorbate by finite differences in our DFT code, 2 runs (86 atoms): 243 to 800 s each on 16 vCPUs (AMD EPYC, Intel Xeon)."]}